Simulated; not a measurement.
{"molecule": "Mo(EtCp)(CO)2(NO)", "what": "How dicarbonyl(ethylcyclopentadienyl)(nitrosyl)molybdenum ionises, takes up an electron and breaks into ions, in the gas", "formula": "C9H9MoNO3", "ligands": {"EtCp": "ethylcyclopentadienyl", "CO": "carbonyl", "NO": "nitrosyl"}, "about": "Each species is calculated as one molecule in vacuum, in its lowest form found. Molecules are chosen to fill series, and some have never been made.", "series": ["The ions of Mo(CO)2(NO)X, in the gas", "The ions of Mo(EtCp)(CO)ₙ(NO), in the gas", "Ions by the loss of X from Mo(CO)2(NO)X, in the gas", "Ions by the loss of EtCp from Mo(EtCp)(CO)ₙ(NO), in the gas", "Ions by the loss of CO from Mo(CO)2(NO)X, in the gas", "Ions by the loss of NO from Mo(CO)2(NO)X, in the gas", "Ions by the loss of NO from Mo(EtCp)(CO)ₙ(NO), in the gas"], "method": {"program": "PySCF 2.15.1, with density fitting. Our own code converges most of its orbitals, by direct minimisation, moves the atoms, and does some of its sums in a faster order.", "structures": "Relaxed in ωB97X-D3(BJ) and def2-TZVP (def2-SVP on C and H past 12 atoms), with core potentials beyond Kr, and with diffuse s and p functions for an anion. Differences of its forces gave the harmonic vibrations. Hirshfeld's charges and spins rest on spherical, spin-restricted Hartree–Fock atoms in their ground configurations, with fractional fillings.", "search": "A neutral's shapes, conformers and spins were searched with the learned potential OrbMol-v2, and then with DFT. Each ion was relaxed in its likely spins, first in def2-SVP, from the neutral's structure, from forms that the potential proposed and, with up to 8 atoms, from stretched and bent ones. It's the lowest form that any start reached, even if its bonds changed. Other isomers weren't searched for, and may lie lower. For Mo(EtCp)(CO)(NO)⁺ and Mo(EtCp)(CO)2⁺, a low form with other bonds that the search had passed over was then tried in ωB97M-V. Whatever its spin, such a further form is given only if, with the shared terms, it's over 0.05 eV below the first in ωB97M-V, and below it in another functional too.", "energies": "Differences of single points on those structures, with all electrons and scalar relativity (X2C), in x2c-TZVPPall with diffuse s, p and d functions (on H, x2c-TZVPall with a diffuse s). Each electronic state is the lowest found in ωB97X-D3(BJ), and the other methods start from it. Open shells are unrestricted, and so is a singlet where that was found to lower it. The main method is ωB97M-V, whose VV10 term is added after convergence, and B2GP-PLYP is a double hybrid. Each species has the spin that is lowest in ωB97M-V, unless all three other functionals put another lower. PBE0, and r²SCAN more so, tend to spread a hole or an extra electron too widely, which makes such ions too stable. An anion counts only if it holds its electron, in ωB97M-V and at its own structure, since the energy of one that doesn't depends on the basis.", "shared_terms": "Every method's value includes the same spin–orbit shift, from two-component X2C with Boettger's screening, in a split-valence basis, with 30% exact and 70% non-collinear Slater exchange, whose spin part is scaled where a transition metal's spin would otherwise change. In tests that scaling itself lowered a state by up to 0.14 eV (2% of an ionisation energy), and which states had it isn't recorded. The shift can also miss much of a degenerate level's lowering, which matters most in small radicals of heavy metals. Adiabatic values and thresholds are for 0 K, with the same unscaled zero-point energies. Vertical ones have none. An affinity is positive where the anion lies below the neutral.", "neutrals_whose_search_was_refined_in_PBE0-D3(BJ)_in_dft": ["Mo(EtCp)(CO)2(NO)", "Mo(CO)2(NO)", "EtCp", "Mo(EtCp)(CO)(NO)", "CO", "Mo(EtCp)(CO)2", "NO"]}, "checks_against_measurements": ["On 24 measured vertical ionisation energies of transition metals' compounds (d⁰ and d¹⁰ halides and oxides, metallocenes and two carbonyls), ωB97M-V is off by a mean of 0.22 eV (2.3%), which passes the limit of 5% that was set beforehand, as do its trends. It had no case like this one, so this counts as unchecked.", "On 23 measured adiabatic ionisation energies of transition metals' compounds (small oxides, carbonyls, Cp compounds and three monofluorides), ωB97M-V is off by a mean of 0.22 eV (2.9%), which passes the limit of 5% that was set beforehand, as do its trends. It had no case like this one, so this counts as unchecked.", "On 36 measured adiabatic electron affinities of transition metals' compounds (mostly oxides and carbonyls, with only two halides), ωB97M-V is off by a mean of 0.20 eV (9.8%), which passes the limit of 12% that was set beforehand, as do its trends. It had no case like this one, so this counts as unchecked.", "On 14 measured vertical detachment energies (two thirds of them of metal halides' closed-shell anions), ωB97M-V is off by a mean of 0.13 eV (2.7%), but that is too few to judge. It gave no value for 1 more. Its mean signed error is -2.0%, and its largest is 0.22 eV. Its differences between related molecules are 17% off, and 5 of the 5 that are clearly not zero have the right sign. The other methods' mean errors are PBE0-D3(BJ) 11.1% on 14, r²SCAN-D4 15.0% on 14, B2GP-PLYP-D3(BJ) 5.4% on 14, CCSD(T) 1.2% on 14.", "On 16 measured thresholds of dissociative ionisation (of halomethanes, three hydrides and three carbonyls), ωB97M-V is off by a mean of 0.25 eV (2.1%), which passes the limit of 3% that was set beforehand, as do its trends. It had no case like this one, so this counts as unchecked.", "Vertical affinities and the other thresholds have no check of their own."], "check_of_the_search": "120 of these molecules, of up to 25 atoms, were drawn at random and calculated again from other starts, with twice the search. Of 63 main-group ones, 59 kept their ionisation energies and adiabatic affinity within 0.05 eV (about 0.5% of an ionisation energy), and in 1 a value changed by over 0.2 eV or only one search found the ion. Of 57 with a transition metal, 54 kept their ionisation energies and adiabatic affinity within 0.05 eV (about 0.5% of an ionisation energy), and in none a value changed by over 0.2 eV or only one search found the ion.", "check_in_a_second_code": "Psi4 1.11 repeated ωB97M-V's single points for 56 small molecules drawn at random, from its own first guess and with no search for the electronic state. Of 99 adiabatic ionisation energies and affinities, 88 agree within 0.02 eV (about 0.2% of an ionisation energy, or 1% of an affinity), and 9 differ by over 0.1 eV. In 8 of those Psi4's total energies are the higher, as they would be if it stopped in a higher state. The median difference is 0.3 meV. ", "doubts": ["Some of these results are doubtful; see the notes after them."], "ionisation": {"vertical_ionisation_energy": {"eV": {"ωB97M-V": 7.63, "PBE0-D3(BJ)": 7.71, "r²SCAN-D4": 7.73, "B2GP-PLYP-D3(BJ)": 8.41}, "agreement": "They agree on its sign, and span 0.78 eV (10% of ωB97M-V's).", "of_which_eV": {"spin–orbit": 0.0}}, "adiabatic_ionisation_energy": {"eV": {"ωB97M-V": 7.27, "PBE0-D3(BJ)": 7.46, "r²SCAN-D4": 7.54, "B2GP-PLYP-D3(BJ)": 8.24}, "agreement": "They agree on its sign, and span 0.97 eV (13% of ωB97M-V's).", "of_which_eV": {"zero-point": -0.02, "spin–orbit": 0.0}}, "the_ion's_relaxation_from_the_neutral's_structure_in_ωB97M-V_eV": -0.34, "the_orbital_that_is_emptied_in_ωB97M-V": {"percent_on": {"Mo 4d": 61, "C 2p": 20, "O 2p": 16}, "rms_radius_Å": 1.8, "without_that_electron_it_is_a": "doublet"}}, "attachment": {"vertical_electron_affinity": {"eV": {"ωB97M-V": 0.18, "PBE0-D3(BJ)": 0.28, "r²SCAN-D4": 0.31, "B2GP-PLYP-D3(BJ)": -0.22}, "agreement": "They disagree on its sign, and span 0.53 eV (294% of ωB97M-V's).", "of_which_eV": {"spin–orbit": 0.0}}, "adiabatic_electron_affinity": {"eV": {"ωB97M-V": 0.83, "PBE0-D3(BJ)": 0.89, "r²SCAN-D4": 0.94, "B2GP-PLYP-D3(BJ)": 0.24}, "agreement": "They agree on its sign, and span 0.70 eV (84% of ωB97M-V's).", "of_which_eV": {"zero-point": 0.09, "spin–orbit": 0.0}}, "anion's_vertical_detachment_energy": {"eV": {"ωB97M-V": 1.63, "PBE0-D3(BJ)": 1.63, "r²SCAN-D4": 1.53, "B2GP-PLYP-D3(BJ)": 1.02}, "agreement": "They agree on its sign, and span 0.61 eV (37% of ωB97M-V's).", "of_which_eV": {"spin–orbit": 0.0}}, "the_ion's_relaxation_from_the_neutral's_structure_in_ωB97M-V_eV": -0.56, "the_extra_electron's_orbital_in_the_relaxed_anion_in_ωB97M-V": {"percent_on": {"N 2p": 38, "O 2p": 29, "Mo 4d": 15, "C 2p": 14}, "rms_radius_Å": 2.0, "without_that_electron_it_is_a": "singlet"}}, "breaking": {"a_threshold_is": "The least energy that an electron has to bring, for two parts at rest in their lowest forms. An ion can appear later than that, since no barrier or rate of breaking is calculated, and attachment happens only at the molecule's resonances, which aren't calculated either. A negative threshold means that the step gives out energy. To break a bond into neutrals or an ion pair, an electron usually has to excite the molecule first, which can take several eV more than the energy given. Only the breaks that are listed were calculated, and another, such as one within a ligand or the loss of H2 or HX, may need less.", "breaks": [{"parts": [{"species": "Mo(CO)2(NO)", "name": "dicarbonyl(nitrosyl)molybdenum", "spins": {"Mo(CO)2(NO)": "doublet", "Mo(CO)2(NO)⁺": "singlet", "Mo(CO)2(NO)⁻": "singlet"}, "in_ωB97M-V_eV": {"adiabatic ionisation energy": 6.55, "adiabatic electron affinity": 1.57}}, {"species": "EtCp", "name": "ethylcyclopentadienyl radical", "spins": {"EtCp": "doublet", "EtCp⁺": "triplet", "EtCp⁻": "singlet"}, "in_ωB97M-V_eV": {"adiabatic ionisation energy": 7.92, "adiabatic electron affinity": 1.67}}], "thresholds": [{"bond dissociation energy at 0 K": "Mo(EtCp)(CO)2(NO) → Mo(CO)2(NO) + EtCp", "eV": {"ωB97M-V": 5.13, "PBE0-D3(BJ)": 4.94, "r²SCAN-D4": 4.79, "B2GP-PLYP-D3(BJ)": 6.08}, "agreement": "They agree on its sign, and span 1.29 eV (25% of ωB97M-V's).", "of_which_eV": {"zero-point": -0.19, "spin–orbit": 0.0}}, {"dissociative ionisation": "e⁻ + Mo(EtCp)(CO)2(NO) → Mo(CO)2(NO)⁺ + EtCp + 2 e⁻", "eV": {"ωB97M-V": 11.69, "PBE0-D3(BJ)": 11.73, "r²SCAN-D4": 11.69, "B2GP-PLYP-D3(BJ)": 12.12}, "agreement": "They agree on its sign, and span 0.43 eV (4% of ωB97M-V's).", "of_which_eV": {"zero-point": -0.14, "spin–orbit": 0.0}, "dissociation_energy_of_Mo(EtCp)(CO)2(NO)⁺_into_these_in_ωB97M-V_eV": 4.41}, {"dissociative ionisation": "e⁻ + Mo(EtCp)(CO)2(NO) → Mo(CO)2(NO) + EtCp⁺ + 2 e⁻", "eV": {"ωB97M-V": 13.06, "PBE0-D3(BJ)": 12.75, "r²SCAN-D4": 12.55, "B2GP-PLYP-D3(BJ)": 13.89}, "agreement": "They agree on its sign, and span 1.34 eV (10% of ωB97M-V's).", "of_which_eV": {"zero-point": -0.17, "spin–orbit": 0.0}, "dissociation_energy_of_Mo(EtCp)(CO)2(NO)⁺_into_these_in_ωB97M-V_eV": 5.78}, {"dissociative attachment": "e⁻ + Mo(EtCp)(CO)2(NO) → Mo(CO)2(NO)⁻ + EtCp", "eV": {"ωB97M-V": 3.56, "PBE0-D3(BJ)": 3.28, "r²SCAN-D4": 3.07, "B2GP-PLYP-D3(BJ)": 3.56}, "agreement": "They agree on its sign, and span 0.49 eV (14% of ωB97M-V's).", "of_which_eV": {"zero-point": -0.22, "spin–orbit": 0.0}, "dissociation_energy_of_Mo(EtCp)(CO)2(NO)⁻_into_these_in_ωB97M-V_eV": 4.38}, {"dissociative attachment": "e⁻ + Mo(EtCp)(CO)2(NO) → Mo(CO)2(NO) + EtCp⁻", "eV": {"ωB97M-V": 3.47, "PBE0-D3(BJ)": 3.32, "r²SCAN-D4": 3.22, "B2GP-PLYP-D3(BJ)": 4.35}, "agreement": "They agree on its sign, and span 1.13 eV (33% of ωB97M-V's).", "of_which_eV": {"zero-point": -0.22, "spin–orbit": 0.0}, "dissociation_energy_of_Mo(EtCp)(CO)2(NO)⁻_into_these_in_ωB97M-V_eV": 4.29}, {"ion pair": "e⁻ + Mo(EtCp)(CO)2(NO) → Mo(CO)2(NO)⁺ + EtCp⁻ + e⁻", "eV": {"ωB97M-V": 10.02, "PBE0-D3(BJ)": 10.12, "r²SCAN-D4": 10.12, "B2GP-PLYP-D3(BJ)": 10.39}, "agreement": "They agree on its sign, and span 0.37 eV (4% of ωB97M-V's).", "of_which_eV": {"zero-point": -0.16, "spin–orbit": 0.0}}]}, {"parts": [{"species": "Mo(EtCp)(CO)(NO)", "name": "carbonyl(ethylcyclopentadienyl)(nitrosyl)molybdenum", "spins": {"Mo(EtCp)(CO)(NO)": "singlet", "Mo(EtCp)(CO)(NO)⁺": "doublet", "Mo(EtCp)(CO)(NO)⁻": "doublet"}, "in_ωB97M-V_eV": {"adiabatic ionisation energy": 6.64, "adiabatic electron affinity": 1.45}}, {"species": "CO", "name": "carbon monoxide", "spins": {"CO": "singlet", "CO⁺": "doublet"}, "in_ωB97M-V_eV": {"adiabatic ionisation energy": 14.21}, "notes": ["No form of CO⁻ was found that holds its electron and lies less than 1 eV above CO, in ωB97X-D3(BJ) and without zero-point energy."]}], "thresholds": [{"bond dissociation energy at 0 K": "Mo(EtCp)(CO)2(NO) → Mo(EtCp)(CO)(NO) + CO", "eV": {"ωB97M-V": 2.03, "PBE0-D3(BJ)": 2.33, "r²SCAN-D4": 2.41, "B2GP-PLYP-D3(BJ)": 2.29}, "agreement": "They agree on its sign, and span 0.38 eV (19% of ωB97M-V's).", "of_which_eV": {"zero-point": -0.1, "spin–orbit": 0.0}}, {"dissociative ionisation": "e⁻ + Mo(EtCp)(CO)2(NO) → Mo(EtCp)(CO)(NO)⁺ + CO + 2 e⁻", "eV": {"ωB97M-V": 8.67, "PBE0-D3(BJ)": 9.05, "r²SCAN-D4": 9.18, "B2GP-PLYP-D3(BJ)": 9.91}, "agreement": "They agree on its sign, and span 1.24 eV (14% of ωB97M-V's).", "of_which_eV": {"zero-point": -0.11, "spin–orbit": 0.0}, "dissociation_energy_of_Mo(EtCp)(CO)2(NO)⁺_into_these_in_ωB97M-V_eV": 1.4}, {"dissociative ionisation": "e⁻ + Mo(EtCp)(CO)2(NO) → Mo(EtCp)(CO)(NO) + CO⁺ + 2 e⁻", "eV": {"ωB97M-V": 16.24, "PBE0-D3(BJ)": 16.3, "r²SCAN-D4": 16.25, "B2GP-PLYP-D3(BJ)": 16.31}, "agreement": "They agree on its sign, and span 0.07 eV (0% of ωB97M-V's).", "of_which_eV": {"zero-point": -0.1, "spin–orbit": 0.0}, "dissociation_energy_of_Mo(EtCp)(CO)2(NO)⁺_into_these_in_ωB97M-V_eV": 8.97}, {"dissociative attachment": "e⁻ + Mo(EtCp)(CO)2(NO) → Mo(EtCp)(CO)(NO)⁻ + CO", "eV": {"ωB97M-V": 0.58, "PBE0-D3(BJ)": 0.84, "r²SCAN-D4": 0.92, "B2GP-PLYP-D3(BJ)": 1.33}, "agreement": "They agree on its sign, and span 0.75 eV (129% of ωB97M-V's).", "of_which_eV": {"zero-point": -0.16, "spin–orbit": 0.0}, "dissociation_energy_of_Mo(EtCp)(CO)2(NO)⁻_into_these_in_ωB97M-V_eV": 1.4}, {"ion pair": "e⁻ + Mo(EtCp)(CO)2(NO) → Mo(EtCp)(CO)(NO)⁻ + CO⁺ + e⁻", "eV": {"ωB97M-V": 14.79, "PBE0-D3(BJ)": 14.81, "r²SCAN-D4": 14.75, "B2GP-PLYP-D3(BJ)": 15.36}, "agreement": "They agree on its sign, and span 0.61 eV (4% of ωB97M-V's).", "of_which_eV": {"zero-point": -0.15, "spin–orbit": 0.0}}]}, {"parts": [{"species": "Mo(EtCp)(CO)2", "name": "dicarbonyl(ethylcyclopentadienyl)molybdenum", "spins": {"Mo(EtCp)(CO)2": "doublet", "Mo(EtCp)(CO)2⁺": "singlet", "Mo(EtCp)(CO)2⁻": "singlet"}, "in_ωB97M-V_eV": {"adiabatic ionisation energy, to Mo(EtCp)(CO)2⁺ (rearranged)": 6.56, "adiabatic electron affinity": 1.45}, "notes": ["Mo(EtCp)(CO)2⁺ has 1 new Mo–H contact at a bonding distance (2.09 Å)."]}, {"species": "NO", "name": "nitric oxide", "spins": {"NO": "doublet", "NO⁺": "singlet", "NO⁻": "triplet"}, "in_ωB97M-V_eV": {"adiabatic ionisation energy": 9.35, "adiabatic electron affinity": 0.11}}], "thresholds": [{"bond dissociation energy at 0 K": "Mo(EtCp)(CO)2(NO) → Mo(EtCp)(CO)2 + NO", "eV": {"ωB97M-V": 3.09, "PBE0-D3(BJ)": 3.45, "r²SCAN-D4": 3.78, "B2GP-PLYP-D3(BJ)": 4.01}, "agreement": "They agree on its sign, and span 0.92 eV (30% of ωB97M-V's).", "of_which_eV": {"zero-point": -0.12, "spin–orbit": -0.01}}, {"dissociative ionisation": "e⁻ + Mo(EtCp)(CO)2(NO) → Mo(EtCp)(CO)2⁺ (rearranged) + NO + 2 e⁻", "eV": {"ωB97M-V": 9.65, "PBE0-D3(BJ)": 10.17, "r²SCAN-D4": 10.6, "B2GP-PLYP-D3(BJ)": 10.67}, "agreement": "They agree on its sign, and span 1.02 eV (11% of ωB97M-V's).", "of_which_eV": {"zero-point": -0.1, "spin–orbit": -0.01}, "dissociation_energy_of_Mo(EtCp)(CO)2(NO)⁺_into_these_in_ωB97M-V_eV": 2.38}, {"dissociative ionisation": "e⁻ + Mo(EtCp)(CO)2(NO) → Mo(EtCp)(CO)2 + NO⁺ + 2 e⁻", "eV": {"ωB97M-V": 12.44, "PBE0-D3(BJ)": 13.02, "r²SCAN-D4": 13.36, "B2GP-PLYP-D3(BJ)": 13.34}, "agreement": "They agree on its sign, and span 0.92 eV (7% of ωB97M-V's).", "of_which_eV": {"zero-point": -0.09, "spin–orbit": 0.0}, "dissociation_energy_of_Mo(EtCp)(CO)2(NO)⁺_into_these_in_ωB97M-V_eV": 5.17}, {"dissociative attachment": "e⁻ + Mo(EtCp)(CO)2(NO) → Mo(EtCp)(CO)2⁻ + NO", "eV": {"ωB97M-V": 1.64, "PBE0-D3(BJ)": 1.88, "r²SCAN-D4": 2.15, "B2GP-PLYP-D3(BJ)": 2.14}, "agreement": "They agree on its sign, and span 0.51 eV (31% of ωB97M-V's).", "of_which_eV": {"zero-point": -0.1, "spin–orbit": -0.01}, "dissociation_energy_of_Mo(EtCp)(CO)2(NO)⁻_into_these_in_ωB97M-V_eV": 2.46}, {"dissociative attachment": "e⁻ + Mo(EtCp)(CO)2(NO) → Mo(EtCp)(CO)2 + NO⁻", "eV": {"ωB97M-V": 2.98, "PBE0-D3(BJ)": 3.25, "r²SCAN-D4": 3.48, "B2GP-PLYP-D3(BJ)": 3.95}, "agreement": "They agree on its sign, and span 0.97 eV (33% of ωB97M-V's).", "of_which_eV": {"zero-point": -0.16, "spin–orbit": 0.0}, "dissociation_energy_of_Mo(EtCp)(CO)2(NO)⁻_into_these_in_ωB97M-V_eV": 3.81}, {"ion pair": "e⁻ + Mo(EtCp)(CO)2(NO) → Mo(EtCp)(CO)2⁺ (rearranged) + NO⁻ + e⁻", "eV": {"ωB97M-V": 9.54, "PBE0-D3(BJ)": 9.97, "r²SCAN-D4": 10.3, "B2GP-PLYP-D3(BJ)": 10.61}, "agreement": "They agree on its sign, and span 1.07 eV (11% of ωB97M-V's).", "of_which_eV": {"zero-point": -0.13, "spin–orbit": -0.01}}]}], "notes": ["In ωB97M-V the lowest dissociative ionisation here is e⁻ + Mo(EtCp)(CO)2(NO) → Mo(EtCp)(CO)(NO)⁺ + CO + 2 e⁻, at 8.67 eV. It's the lowest in the other methods too.", "In ωB97M-V the lowest dissociative attachment here is e⁻ + Mo(EtCp)(CO)2(NO) → Mo(EtCp)(CO)(NO)⁻ + CO, at 0.58 eV. It's the lowest in the other methods too."]}, "structures": [{"species": "Mo(EtCp)(CO)2(NO)", "spin": "singlet", "in_ωB97X-D3(BJ)": {"parts": [{"part": "Mo", "count": 1, "Hirshfeld_charge_e": 0.35}, {"part": "EtCp", "count": 1, "distances_Å": {"Mo–C": [2.342, 2.347, 2.354, 2.354, 2.36]}, "Hirshfeld_charge_e": 0.0}, {"part": "CO", "count": 2, "distances_Å": {"Mo–C": 1.989}, "Hirshfeld_charge_e": -0.08}, {"part": "NO", "count": 1, "distances_Å": {"Mo–N": 1.791}, "Hirshfeld_charge_e": -0.2}], "angles_degrees": {"C–Mo–C": [89], "C–Mo–EtCp": [120, 122], "C–Mo–N": [92], "EtCp–Mo–N": [131]}, "zero_point_energy_eV": 4.566, "atoms_Å": "Mo 0.000 0.000 0.000; C -2.146 -0.229 0.941; C -2.317 0.087 -0.437; C -3.046 1.275 -1.012; C -3.068 2.505 -0.108; C -1.754 -0.992 -1.193; C -1.251 -1.967 -0.276; C -1.491 -1.496 1.040; H -2.466 0.386 1.781; H -2.598 1.528 -1.987; H -4.082 0.959 -1.229; H -3.593 2.301 0.838; H -3.588 3.340 -0.602; H -2.047 2.837 0.137; H -1.756 -1.072 -2.280; H -0.776 -2.911 -0.541; H -1.224 -2.008 1.964; C 0.276 1.649 -1.076; O 0.382 2.611 -1.692; C 1.593 -0.818 -0.879; O 2.497 -1.318 -1.376; N 0.999 0.638 1.342; O 1.609 1.041 2.250"}}, {"species": "Mo(EtCp)(CO)2(NO)⁺", "spin": "doublet", "⟨S²⟩_in_ωB97M-V": 0.8, "spins_relaxed": ["doublet", "quartet"], "starts_relaxed": {"by the learned potential": 38, "by DFT": 4}, "in_ωB97X-D3(BJ)": {"parts": [{"part": "Mo", "count": 1, "Hirshfeld_charge_e": 0.48, "Hirshfeld_spin": 0.84}, {"part": "EtCp", "count": 1, "distances_Å": {"Mo–C": [2.297, 2.298, 2.33, 2.345, 2.347]}, "Hirshfeld_charge_e": 0.29, "Hirshfeld_spin": 0.09}, {"part": "CO", "count": 2, "distances_Å": {"Mo–C": 2.11}, "Hirshfeld_charge_e": 0.13, "Hirshfeld_spin": 0.14}, {"part": "NO", "count": 1, "distances_Å": {"Mo–N": 1.804}, "Hirshfeld_charge_e": -0.03, "Hirshfeld_spin": -0.21}], "angles_degrees": {"C–Mo–C": [97], "C–Mo–EtCp": [121, 122], "C–Mo–N": [91, 93], "EtCp–Mo–N": [125]}, "zero_point_energy_eV": 4.547, "atoms_Å": "Mo 0.000 0.000 0.000; C -2.083 -0.204 0.949; C -2.303 0.139 -0.419; C -3.019 1.357 -0.941; C -2.927 2.588 -0.042; C -1.778 -0.933 -1.214; C -1.261 -1.930 -0.337; C -1.442 -1.481 1.003; H -2.378 0.393 1.812; H -2.650 1.582 -1.955; H -4.078 1.071 -1.069; H -3.387 2.409 0.942; H -3.455 3.436 -0.499; H -1.881 2.896 0.126; H -1.811 -0.990 -2.303; H -0.816 -2.878 -0.641; H -1.176 -2.027 1.909; C 0.416 1.676 -1.212; O 0.607 2.585 -1.852; C 1.755 -1.087 -0.424; O 2.687 -1.688 -0.627; N 0.766 0.751 1.450; O 1.152 1.195 2.431"}}, {"species": "Mo(EtCp)(CO)2(NO)⁻", "spin": "doublet", "⟨S²⟩_in_ωB97M-V": 0.8, "spins_relaxed": ["doublet", "quartet"], "starts_relaxed": {"by the learned potential": 34, "by DFT": 4}, "in_ωB97X-D3(BJ)": {"parts": [{"part": "Mo", "count": 1, "Hirshfeld_charge_e": 0.32, "Hirshfeld_spin": -0.05}, {"part": "EtCp", "count": 1, "distances_Å": {"Mo–C": [2.382, 2.383, 2.383, 2.413, 2.417]}, "Hirshfeld_charge_e": -0.35, "Hirshfeld_spin": 0.04}, {"part": "CO", "count": 2, "distances_Å": {"Mo–C": 1.926}, "Hirshfeld_charge_e": -0.29, "Hirshfeld_spin": 0.04}, {"part": "NO", "count": 1, "distances_Å": {"Mo–N": 1.894}, "Hirshfeld_charge_e": -0.39, "Hirshfeld_spin": 0.93}], "angles_degrees": {"C–Mo–C": [80], "C–Mo–EtCp": [125, 127], "C–Mo–N": [96], "EtCp–Mo–N": [122]}, "zero_point_energy_eV": 4.476, "atoms_Å": "Mo 0.000 0.000 0.000; C -2.111 0.577 1.017; C -2.120 1.035 -0.335; C -2.269 2.459 -0.813; C -1.708 3.508 0.146; C -2.068 -0.116 -1.178; C -1.984 -1.272 -0.347; C -2.028 -0.845 1.009; H -2.129 1.207 1.905; H -1.766 2.549 -1.790; H -3.341 2.663 -0.994; H -2.234 3.489 1.114; H -1.817 4.522 -0.273; H -0.641 3.322 0.338; H -2.076 -0.103 -2.268; H -1.913 -2.304 -0.691; H -1.963 -1.488 1.887; C 1.008 1.366 -0.910; O 1.592 2.193 -1.501; C 1.209 -1.115 -1.015; O 1.931 -1.765 -1.669; N 1.042 0.022 1.582; O 1.999 0.081 2.303"}}], "notes_on_the_results": {"doubts": ["ωB97M-V lies 0.59 eV outside the other functionals' range for e⁻ + Mo(EtCp)(CO)2(NO) → Mo(EtCp)(CO)2 + NO⁺ + 2 e⁻ (and over 0.3 eV for 4 more thresholds), so the main value is unsure. In smaller compounds of transition metals where it did so, CCSD(T) usually lay towards the others.", "The double hybrid lies 0.95 eV outside the other functionals' range for Mo(EtCp)(CO)2(NO) → Mo(CO)2(NO) + EtCp (and over 0.6 eV for the vertical ionisation energy, the adiabatic ionisation energy and 3 more thresholds). Either side may be wrong, as where one determinant describes a species badly.", "In the reference determinant of B2GP-PLYP-D3(BJ), Mo(EtCp)(CO)2(NO)⁺ is a mixture of spins (⟨S²⟩ is 1.31, against 0.75 for a pure doublet), which makes B2GP-PLYP-D3(BJ) less sure.", "In the reference determinant of B2GP-PLYP-D3(BJ), Mo(EtCp)(CO)2(NO)⁻ is a mixture of spins (⟨S²⟩ is 1.10, against 0.75 for a pure doublet), which makes B2GP-PLYP-D3(BJ) less sure.", "In the reference determinant of B2GP-PLYP-D3(BJ), Mo(CO)2(NO) is a mixture of spins (⟨S²⟩ is 1.24, against 0.75 for a pure doublet), which makes B2GP-PLYP-D3(BJ) less sure.", "The methods disagree on the spin of EtCp⁺: the singlet is lower in ωB97M-V, by up to 0.08 eV. The relaxed EtCp⁺ is taken as the triplet in every method.", "In the reference determinant of B2GP-PLYP-D3(BJ), Mo(EtCp)(CO)(NO)⁺ is a mixture of spins (⟨S²⟩ is 1.45, against 0.75 for a pure doublet), which makes B2GP-PLYP-D3(BJ) less sure.", "In the reference determinant of B2GP-PLYP-D3(BJ), Mo(EtCp)(CO)(NO)⁻ is a mixture of spins (⟨S²⟩ is 1.13, against 0.75 for a pure doublet), which makes B2GP-PLYP-D3(BJ) less sure.", "The triplet of Mo(EtCp)(CO)2⁺ lies too close to its singlet to be sure of its spin.", "In the reference determinant of B2GP-PLYP-D3(BJ), Mo(EtCp)(CO)2(NO)⁺ at the neutral's structure is a mixture of spins (⟨S²⟩ is 1.23, against 0.75 for a pure doublet), which makes B2GP-PLYP-D3(BJ) less sure."]}, "run_times": ["ωB97X-D3(BJ) relaxations of a neutral species, with its vibrations, and its single points in four functionals and with spin–orbit coupling, and its ions at that structure, its Hartree–Fock orbitals and its dipole in small fields, in PySCF, 3 runs (21 to 23 atoms): 2,285 to 3,355 s each on 16 vCPUs (AMD EPYC).", "search over the ions' shapes, conformers and spins, with the learned potential OrbMol-v2, 5 runs (7 to 23 atoms): 32 to 396 s each on 4 vCPUs (AMD EPYC, Intel Xeon).", "ωB97X-D3(BJ) relaxations of a cation, with its vibrations, and its single points in four functionals and with spin–orbit coupling, in PySCF, 3 runs (21 to 23 atoms): 2,455 to 4,981 s each on 16 vCPUs (AMD EPYC, Intel Xeon).", "ωB97X-D3(BJ) relaxations of an anion, with its vibrations, and its single points in four functionals and with spin–orbit coupling, in PySCF, 3 runs (21 to 23 atoms): 3,319 to 4,860 s each on 16 vCPUs (AMD EPYC).", "ωB97X-D3(BJ) relaxations of a neutral species, with its vibrations, and its single points in four functionals and with spin–orbit coupling, and its ions at that structure, its Hartree–Fock orbitals and its dipole in small fields, in PySCF, 2 runs (7 to 16 atoms): 939 to 1,422 s each on 8 vCPUs (AMD EPYC).", "ωB97X-D3(BJ) relaxations of a cation, with its vibrations, and its single points in four functionals and with spin–orbit coupling, in PySCF, 3 runs (7 to 21 atoms): 622 to 2,293 s each on 8 vCPUs (AMD EPYC, Intel Xeon).", "ωB97X-D3(BJ) relaxations of an anion, with its vibrations, and its single points in four functionals and with spin–orbit coupling, in PySCF, 2 runs (7 to 16 atoms): 391 to 1,946 s each on 8 vCPUs (Intel Xeon).", "ωB97X-D3(BJ) relaxations of a neutral species, with its vibrations, and its single points in four functionals and with spin–orbit coupling, and its ions at that structure, its Hartree–Fock orbitals and its dipole in small fields, in PySCF, 2 runs (2 atoms): 21 to 32 s each on 4 vCPUs (AMD EPYC).", "ωB97X-D3(BJ) relaxations of a cation, with its vibrations, and its single points in four functionals and with spin–orbit coupling, in PySCF, 2 runs (2 atoms): 20 to 26 s each on 4 vCPUs (AMD EPYC).", "ωB97X-D3(BJ) relaxations of an anion, in PySCF (2 atoms): 14 s on 4 vCPUs (AMD EPYC).", "ωB97X-D3(BJ) relaxations of a cation, with a single point in ωB97M-V, in PySCF (21 atoms): 167 s on 8 vCPUs (AMD EPYC).", "ωB97X-D3(BJ) relaxations of an anion, with its vibrations, and its single points in four functionals and with spin–orbit coupling, in PySCF (2 atoms): 55 s on 4 vCPUs (AMD EPYC)."]}